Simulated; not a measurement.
{"formula": "K2CaCuCl5", "space_group": "Cmc2_1", "property": "effective masses", "method": {"name": "r²SCAN+rVV10 without spin–orbit coupling or phonons, as the bare bands' conductivity masses, averaged over each edge's carriers at 300 K", "program": "The DFT code and BoltzTraP2 26.3.1", "known_error": "We have no test on bands as narrow as its holes', whose masses depend strongly on the functional, and whose real carriers often hop as small polarons, while in our tests the electrons' masses of 12 semiconductors were 8% off HSE06's."}, "notes": ["A carrier's mass is the harmonic mean over directions.", "The distance to the next band is the least at one k-point, among the states within 0.1 eV of the edge.", "Values are capped at 50 mₑ. A heavier mass is only rough, and the interpolation's noise can make it far too light.", "The remaining notes are on the crystal's structure and ground state.", "r²SCAN binds monovalent Cu in halides too weakly against divalent Cu and the metal, by 0.3 to 0.5 eV for each Cu atom in our tests against measurement. So it makes the real CuCl, CuBr and CuI unstable, and halides with less Cu too stable.", "r²SCAN+rVV10 puts Cu's and Ag's filled d levels too high, so such a compound's gap is typically 1 to 2 eV too narrow, and can close."], "values": {"electron_mass_mₑ": 0.45, "electron_masses_by_direction_mₑ": {"along a": 0.32, "along c": 0.48, "along b": 0.64}, "electron_density_of_states_mass_mₑ": 0.45, "effective_density_of_conduction_states_at_300_K_per_cm3": 7.6e+18, "conduction_bottom_at": "Γ", "distance_to_the_next_conduction_band_eV": 0.28, "hole_mass_mₑ": 3.3, "hole_masses_by_direction_mₑ": {"along a": 1.2, "along c": 8.5, "along b": "over 50"}, "hole_density_of_states_mass_mₑ": 7.6, "effective_density_of_valence_states_at_300_K_per_cm3": 5.3e+20, "valence_top_at": "Γ", "distance_to_the_next_valence_band_eV": 0.0}, "structure": {"cell": {"a": 4.026, "b": 17.697, "c": 12.688}, "sites": [["K", "4a", 0, 0.1127, 0], ["K", "4a", 0, 0.1266, 0.3657], ["Ca", "4a", 0, 0.1996, 0.6744], ["Cu", "4a", 0, 0.4671, 0.2437], ["Cl", "4a", 0, 0.0438, 0.6599], ["Cl", "4a", 0, 0.2958, 0.0291], ["Cl", "4a", 0, 0.3077, 0.3208], ["Cl", "4a", 0, 0.3513, 0.6811], ["Cl", "4a", 0, 0.5023, 0.4129]], "relaxed_in": "r²SCAN+rVV10", "starting_structure": "a calculated one from the Alexandria database"}, "ground_state": {"method": "r²SCAN+rVV10", "program": "dft", "energy_above_hull_meV_per_atom": 11, "magnetic_order": "none"}, "notes_on_the_results": {"notes": ["Holes, whose edge lies at Γ: 1.25 mₑ along a, 8.47 along c and 3700 along b, with a harmonic mean of 3.28. Their density-of-states mass, with all bands and valleys, is 7.61 mₑ. At the edge's own wavevector, the next band lies 0.01 eV lower. Among the states within 0.1 eV of the edge, that vertical distance falls to zero."]}, "run_times": {"this_property": ["r²SCAN+rVV10 single point with band energies, 6 runs (18 atoms, 24 k-points): from 15 s (bands at 23 k-points) to 76 s (bands at 320 k-points) on 16 vCPUs (Intel Xeon), summing to 4.3 min.", "BoltzTraP2, band interpolation and Boltzmann transport (18 atoms, 6 bands, 260 irreducible k-points): 11 s on 4 vCPUs (Intel Xeon).", "Together these used 69 vCPU-minutes."]}}